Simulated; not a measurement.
{"step": "HCl* → Cl* + H*", "covered_by": "N*, 6 in the cell, or 5.4 a nm²", "face": "CoSi₂(111)", "about": "Part of a network of reactions for the thermal atomic layer deposition of CoSi2 on itself. The slab was cut from the crystal at rev-vdW-DF2's lattice (a = 5.349 Å), and is 10.7 Å thick, with its lowest 50% of atoms held and Si outermost. In rev-vdW-DF2 it had the lowest surface energy of 18 endings of 9 low-index faces that aren't polar, each in its smallest cell, at chemical potentials midway between those of the film's equilibria with its two neighbouring solids. In rev-vdW-DF2's tests of this slab with Cl, CO and an adatom, a finer k-mesh than the energies' moved an energy of adsorption by up to 0.02 eV (1.6%), a wider cell (where the site was the same) by 0.01 eV (1.2%), and more held layers by 0.09 eV (7.5%), where the percentages are of those energies' mean size.", "method": "Plane-wave PAW DFT in our DFT code. rev-vdW-DF2 made the structures and vibrations, from starts that learned potentials proposed, and r²SCAN+rVV10, optB88-vdW and RPBE are single points on those structures. optB88-vdW is close kin to rev-vdW-DF2, so their agreement shows little. RPBE has no dispersion, so it binds large fragments too weakly, to the slab and to each other. A star marks what is adsorbed. Energies are electronic, with no zero-point energy unless they say so. PET-MAD ran with D3 dispersion. The slab is Co36Si72, with its lowest 54 atoms held, in a cell of 1.12 nm² by 27.5 Å, with a dipole correction. Its k-mesh is 2×2 shifted for structures and 3×3 shifted for energies, which are extrapolated from a Gaussian smearing of 0.2 eV. Each energy had a search for lower electronic states. rev-vdW-DF2's also tested for a magnet, and the other methods have spin only where it found one. In a bond or a structure the slab's atoms are marked (s) and the layer's (l), and z is from the slab's highest atom under the layer alone. Atoms count as bonded within 1.22 times the sum of their covalent radii plus 0.1 Å, and hollows of different stacking aren't told apart. Wavenumbers are with the slab held still, so by the reduced mass the stretch of a bond to one of its atoms is too low, by up to about half where that atom is much the lighter. The layer is held still too, so the stretch of a heavy atom's bond to one of its light atoms can be several times too low. The layer's copies are spectators, and whatever the equation names is added to them. Every structure has that same count, which stay whole on the slab but are arranged anew, and its energy is taken against the layer alone, as its own search arranged it, which needn't be the lowest way. What is added can squeeze the spectators into the rest of a small cell, which can cost more than on a wide face at this coverage. Only a metal atom that is added, bare or in a complex, may bond to spectators, and not if one of its ligands is their like. Any other bond to one counts as another species, and so as another step. Whether such a layer would form, or last at a process's temperature, isn't tested here. Each reactant and product is at its lowest found, in a cell of its own with the whole layer.", "the_layer_alone_in_rev-vdW-DF2": {"copies_by_their_bonds": {"N to 1 Co and 2 Si": 4, "N to 2 Co and 2 Si": 1, "N to 1 Co and 3 Si": 1}, "copies_under_a_slab_atom": 1, "it_rebuilds_the_face": "It moves atoms of the slab by up to about 1.5 Å."}, "search": "The learned potential PET-MAD began 18 scans and 40 guesses with the bonds half made, tried tops in 112 further arrangements of the spectators, and refined the lowest. DFT tried 1 of its lowest paths, and a lower one may exist. Moves between sites, of the spectators too, are taken to be faster than the step.", "known_errors": ["Against 15 barriers of small molecules on Ru, Rh, Ir and NiAl, derived from measurements (three are those of functionals that match molecular beams, one of them RPBE), the mean absolute error was 0.41 eV (46% of the mean size) in rev-vdW-DF2, 0.50 (55%) in r²SCAN+rVV10, 0.35 (39%) in optB88-vdW and 0.16 (18%) in RPBE. On average rev-vdW-DF2 put the 7 from the gas 0.56 eV (77%) too low, the 5 splittings on the surface 0.29 eV (31%) too low and the 3 recombinations 0.28 eV (22%) too high. In rev-vdW-DF2, 29 differences between them of over 0.2 eV (0.87 on average) were 58% off, and 86% had the right sign. So rev-vdW-DF2 missed our pass mark (0.2 eV and 25%, with differences under 50% off and 85% right in sign). RPBE met it. Trends between faces are barely tested. No measured case had a halogen, a precursor or a large ligand, or was on Mo or a silicide.", "That check is of clean faces. Among spectators only two values were checked, water's binding among O on Ru and CO's barrier to burning among O on Rh (with 0.44 of a layer, against the measured 0.5), and the mean absolute error was 0.18 eV (20% of the mean size) in rev-vdW-DF2, 0.33 (37%) in r²SCAN+rVV10, 0.18 (21%) in optB88-vdW and 0.27 (30%) in RPBE. These are too few for a pass.", "A lower arrangement may exist. A fragment that is no step's reactant has seldom had such a start.", "Of 161 random states and tops on covered faces, a search twice as long from another seed found one lower by over 0.1 eV for 29 (18%), by 1.12 eV at most, and only a higher one for 25. It found one for 1 of the 2 that had none.", "In 14 random cases with no spin in the narrower cells, VASP's r²SCAN+rVV10 gave the saddles' heights over their two ends within 0.008 eV of this program's on average (1.0% of their mean size), and 0.04 eV at worst."], "outcome": "The top is a saddle that was converged on DFT's forces, with a negative curvature along its mode. DFT relaxations from its two sides gave the structures before and after it. Those could stop at 0.05 eV/Å, so either may be a shelf and no true minimum.", "top_above_the_reactants_eV": {"covered": {"rev-vdW-DF2": 0.18, "r²SCAN+rVV10": 0.17, "optB88-vdW": 0.23, "RPBE": 0.34, "range": "0.17 eV, 74% of their mean size (0.06 eV without RPBE)"}, "clean": {"rev-vdW-DF2": 0.22, "r²SCAN+rVV10": 0.22, "optB88-vdW": 0.27, "RPBE": 0.37}}, "top_above_the_free_molecule_eV": {"covered": {"rev-vdW-DF2": -0.05, "r²SCAN+rVV10": -0.06, "optB88-vdW": -0.03, "RPBE": 0.35, "range": "0.41 eV, 335% of their mean size (0.03 eV without RPBE)", "signs": "differ, but only by RPBE's"}, "clean": {"rev-vdW-DF2": 0.0, "r²SCAN+rVV10": 0.0, "optB88-vdW": 0.02, "RPBE": 0.37}}, "top_above_the_products_eV": {"covered": {"r²SCAN+rVV10": 1.4, "optB88-vdW": 1.25, "RPBE": 1.16}, "clean": {"rev-vdW-DF2": 1.29, "r²SCAN+rVV10": 1.6, "optB88-vdW": 1.28, "RPBE": 1.18}}, "reaction_energy_eV": {"covered": {"r²SCAN+rVV10": -1.23, "optB88-vdW": -1.02, "RPBE": -0.81, "signs": "agree"}, "clean": {"rev-vdW-DF2": -1.07, "r²SCAN+rVV10": -1.38, "optB88-vdW": -1.01, "RPBE": -0.81}}, "rise_of_the_top_from_the_clean_face_eV": {"rev-vdW-DF2": -0.04, "r²SCAN+rVV10": -0.06, "optB88-vdW": -0.05, "RPBE": -0.01, "range": "0.05 eV, of values near zero (0.02 eV without RPBE)", "signs": "too near zero to tell"}, "rates": {"about": "By transition-state theory, at kT/h over the highest in free energy of the top and the two sides, with no tunnelling, diffusion or count of equivalent paths. Where two fragments meet, a constant is per site, and is to be multiplied by both coverages. The adsorbate's atoms vibrate harmonically on a rigid slab, with imaginary modes and those under 50 cm⁻¹ raised to that, which understates the entropy of what is loosely bound. They leave out the layer's own vibrations and the entropy of its arrangements.", "°C": [200, 300, 400], "forward": {"rev-vdW-DF2_zero_point_change_to_the_top_eV": -0.09, "rev-vdW-DF2_prefactor_over_the_top_at_300_°C_per_s": "1.0e+12", "log10_rate_constant_per_s": {"rev-vdW-DF2": [11.1, 11.2, 11.4], "r²SCAN+rVV10": [11.2, 11.3, 11.4], "optB88-vdW": [10.5, 10.8, 11.0], "RPBE": [9.3, 9.8, 10.1], "range": [1.9, 1.5, 1.3], "range_without_RPBE": [0.7, 0.5, 0.4]}}, "backward": {"rev-vdW-DF2_zero_point_change_to_the_top_eV": -0.1, "rev-vdW-DF2_prefactor_over_the_top_at_300_°C_per_s": "2.1e+13", "log10_rate_constant_per_s": {"rev-vdW-DF2": [1.3, 3.5, 5.0], "r²SCAN+rVV10": [-0.7, 1.8, 3.6], "optB88-vdW": [0.9, 3.2, 4.7], "RPBE": [1.9, 4.0, 5.4], "range": [2.6, 2.2, 1.8], "range_without_RPBE": [2.0, 1.7, 1.4]}}, "from_the_gas": {"about": "Of an ideal gas that is trapped at every collision, and then either leaves or takes this step, on 15 sites a nm². It assumes a free way to where the path begins, which may be a ready hole in the layer, so the real chance may be orders of magnitude lower.", "collisions_per_site_and_s_at_10_Pa": [13000.0, 12000.0, 11000.0], "log10_chance_per_collision_if_the_way_in_is_free": {"rev-vdW-DF2": [-0.9, -1.0, -1.1], "r²SCAN+rVV10": [-0.8, -0.9, -1.0], "optB88-vdW": [-1.1, -1.1, -1.2], "RPBE": [-5.1, -4.5, -4.0], "range": [4.3, 3.6, 3.0], "range_without_RPBE": [0.3, 0.2, 0.2]}}}, "in_rev-vdW-DF2": {"apart": {"HCl*": "it lies clear of the slab", "Cl*": "Cl to 1 Si", "H*": "H to 1 Co and 1 Si"}, "along_the_path": {"before": {"eV_against_the_top_on_the_structures_mesh": -0.17, "parting_Cl1–H2_Å": 1.31, "bonded": "it lies clear of the slab"}, "top": {"eV_against_the_top_on_the_structures_mesh": 0.0, "parting_Cl1–H2_Å": 1.48, "bonded": "Cl to 1 Si"}, "after": {"eV_against_the_top_on_the_structures_mesh": -1.31, "parting_Cl1–H2_Å": 3.08, "bonded": "Cl to 1 Si; H to 1 Co and 1 Si"}}, "at_the_top": {"bonds_to_the_slab_Å": {"Cl1–Si(s)": [2.59]}, "own_bonds_Å": {"Cl1–H2": 1.48}, "bader_charge_e": -0.2, "bader_charges_e": {"Cl1": -0.41, "H2": 0.21}, "work_function_eV": {"the_layer_alone": 5.05, "with_it": 5.16}, "wavenumbers_cm-1": "519i 48 81 238 400 984", "to_the_nearest_spectators_Å": ["Cl1–N(l) 3.63", "Cl1–N(l) 4.63", "H2–N(l) 4.85"], "structure_Å": "Cl1 0.00 0.00 1.47; H2 0.83 0.47 0.34; Si(s) -0.74 -0.30 -0.99; N(l) 0.02 -3.36 0.09; N(l) -2.63 -3.20 -0.61; N(l) 4.25 3.90 0.19"}}, "doubts": ["Some of these results are doubtful; see the notes after them."], "notes_on_the_results": {"doubts": ["HCl*, with the layer, moves an atom of the slab by about 1.73 Å, so it doesn't simply lie on the face as that was cut.", "In rev-vdW-DF2 5 of 6 starts of HCl* didn't stay as they were.", "Cl*, with the layer, moves an atom of the slab by about 1.72 Å, so it doesn't simply lie on the face as that was cut.", "H*, with the layer, moves an atom of the slab by about 1.73 Å, so it doesn't simply lie on the face as that was cut.", "The top, with the layer, moves an atom of the slab by about 1.73 Å, so it doesn't simply lie on the face as that was cut.", "The top is taken against the reactant's rearranged layer too.", "The layer itself may not last. In rev-vdW-DF2 a structure of it in which one of the slab's atoms left its site lay 0.71 eV lower, and was set aside."]}, "run_times": ["a search for a fragment's layers with the learned potential PET-MAD (126 atoms): 3,873 s on 16 vCPUs (AMD EPYC).", "anneals by molecular dynamics, and relaxations with a learned potential, and not DFT (114 atoms): 159 s on one shared H100.", "relaxations with a learned potential, and not DFT (114 atoms): 2 s on one shared H100.", "rev-vdW-DF2 relaxation of a slab in our DFT code, 5 runs (114 atoms): 102 to 273 s each on 16 vCPUs (AMD EPYC, Intel Xeon).", "rev-vdW-DF2 single point on a slab in our DFT code, with a search for lower electronic states, 6 runs (114 to 116 atoms): 56 to 918 s each on 16 vCPUs (AMD EPYC, Intel Xeon).", "a search for a fragment's poses with the learned potential PET-MAD (110 atoms): 267 s on 16 vCPUs (AMD EPYC).", "a search for a step's saddles with the learned potential PET-MAD, 2 runs (110 to 116 atoms): 2,189 to 2,507 s each on 16 vCPUs (AMD EPYC).", "a search for a fragment's poses among spectators with the learned potential PET-MAD (116 atoms): 874 s on 16 vCPUs (AMD EPYC).", "rev-vdW-DF2 search for a saddle and its ends in our DFT code, with the learned potential PET-MAD choosing the steps (116 atoms): 1,201 s on 16 vCPUs (Intel Xeon).", "r²SCAN+rVV10 single point on a slab in our DFT code, with a search for lower electronic states, 3 runs (114 to 116 atoms): 131 to 159 s each on 16 vCPUs (AMD EPYC).", "optB88-vdW single point on a slab in our DFT code, with a search for lower electronic states, 3 runs (114 to 116 atoms): 48 to 103 s each on 16 vCPUs (AMD EPYC, Intel Xeon).", "RPBE single point on a slab in our DFT code, with a search for lower electronic states, 3 runs (114 to 116 atoms): 43 to 100 s each on 16 vCPUs (AMD EPYC, Intel Xeon).", "rev-vdW-DF2 force constants of an adsorbate by finite differences in our DFT code (116 atoms): 267 s on 16 vCPUs (AMD EPYC)."]}